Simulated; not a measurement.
{"material": "amorphous SiO₂/largely crystalline HfO₂ with an oxide layer of 75% Ag and 25% Ti", "family": "dipole layers between amorphous silica and largely crystalline hafnia", "design": {"dopant": "Ag", "codopant": "Ti", "share": 25}, "added_cations_1e14_per_cm2": {"Ag": 5.44, "Ti": 1.81}, "method": "Learned potentials made this structure. NEP89 quenched the two films, and PET-MAD relaxed them, and then, with every mass set to 25 u, melted the middle of the stack at 5000 K, held it at 3200 K for 4.5 ps, cooled it to 1400 K in 9 ps and then to 100 K, and relaxed it. r²SCAN at 500 eV (PAW, Γ point, dipole correction) then relaxed it for up to 12 steps, towards 0.12 eV/Å. Atoms tagged 0 stayed where the potentials put them, and those tagged 2 moved as one body. The undoped stacks' and crystalline oxides' values were calculated beforehand in the DFT code, with the same PAW files. A threshold shift is the vacuum step of a blank, which is the same stack with a layer of HfO₂, less this stack's.", "check_against_measurements": "This method missed its check: for six elements, differences between mean shifts were 0.32 V off, where 0.25 was allowed and predicting no change gives 0.44. That supports a large change's direction, and not its size. The other quantities are unchecked. No measured shift was compared for Ag. Measured with Ti alone, in other stacks: about +0.25 V for 1 nm of its oxide (Maeng et al., Applied Physics Letters 96, 082905, 2010).", "limits": "There is no silicon channel, gate metal or fixed charge, and the layer was put at the interface by hand. The potentials have no explicit long-range electrostatics. PET-MAD's energies favour large dipoles more than r²SCAN's do, so it probably exaggerates differences between layers. The slab's free faces can set its gap. The melt's height is fixed by an assumed volume for each oxide, which the added thickness mostly repeats.", "note": "This is one small glass. Its step scatters from glass to glass by 0.6 to 1.2 V, depending on the layer, so only the mean of many is a prediction. A state's shares are as the DFT code divides it among the atoms, and another division would give other shares.", "zero_of_the_shifts": "The blank only adds HfO₂ to HfO₂, which should shift nothing, yet its vacuum step lies 0.26 ± 0.05 V from that of the stack with no layer, for an unknown cause. So the zero of these shifts is unsure by about that much, and those from the blank were mostly more negative than the measured ones.", "threshold_shift_of_all_cells_V": {"mean": -0.882, "standard_error": 0.079, "cells": 122, "mean_from_the_stack_with_no_layer": -0.603}, "r2SCAN": {"vacuum_step_hafnia_less_silica_eV": -1.056, "slab_gap_eV": 2.697, "highest_filled_state_shares": {"O": 0.38, "Si": 0.0, "Hf": 0.02, "Ag": 0.58, "Ti": 0.01}, "lowest_empty_state_shares": {"O": 0.41, "Si": 0.02, "Hf": 0.06, "Ag": 0.49, "Ti": 0.02}, "threshold_shift_V": -0.437, "largest_force_left_eV_per_angstrom": 0.042, "dopants": {"Ag": {"effective_coordination_number": 2.73, "oxygen_bond_angstrom": 2.259, "share_of_its_oxygens_on_Si": 0.15, "share_of_its_oxygens_on_Hf": 0.77}, "Ti": {"effective_coordination_number": 4.0, "oxygen_bond_angstrom": 1.837, "share_of_its_oxygens_on_Si": 0.5, "share_of_its_oxygens_on_Hf": 0.38}}, "Si_O_Si_bridges": 44, "oxygens_on_one_Si": 7, "O_O_bonds": 0}, "HSE06_on_that_structure": {"vacuum_step_hafnia_less_silica_eV": -1.153, "slab_gap_eV": 3.847}, "structure_from_the_learned_potentials": {"cell_angstrom": [10.5, 10.5, 29.0], "elements": "O Si Si O O Si Si O O Si O O Si O O O O O Si O O O O O O O O O Si O O Si O O O Si Si O O O Si O O O Si O O Si O O Si Si Si O Si O O O O Si O O Si Si Si O Si Si O O O O Hf Hf O Hf Hf O O O Hf Hf O O O O O O O O O O Hf O O O Hf Hf Hf O O O O O O Hf O Hf O O O O O O O O O Hf Hf Hf O O O Hf O O O Hf O O Hf Hf Hf O O Hf O O Hf O O Hf O Hf Ag Ag O Ag Ag Ag O O O O Ti Ag O Ti O", "tags": "100010111110100100110000101010101110111100001000010111000110101000100110121112112212122212122221121221112221121211222221211111121211212222111122111111111111111", "positions_angstrom": [[0.125, 0.018, 10.202], [2.773, 7.508, 6.246], [5.548, 6.995, 7.05], [3.584, 1.217, 7.991], [6.596, 9.918, 12.212], [3.217, 6.475, 8.757], [0.045, 4.919, 10.708], [3.038, 2.776, 12.291], [3.464, 10.34, 10.37], [5.895, 8.736, 13.111], [8.287, 2.507, 9.368], [2.497, 7.604, 7.846], [2.2, 1.882, 13.382], [8.548, 8.969, 6.088], [0.393, 4.509, 6.825], [1.126, 8.76, 11.956], [6.854, 7.806, 7.562], [10.115, 5.268, 9.188], [4.031, 0.938, 9.492], [1.236, 2.826, 14.277], [9.142, 8.653, 8.659], [6.147, 5.694, 6.289], [2.276, 0.732, 5.859], [8.913, 0.657, 7.626], [1.452, 4.124, 10.84], [10.33, 0.14, 5.481], [1.186, 0.81, 12.612], [8.212, 4.478, 7.532], [0.373, 10.196, 11.789], [4.796, 1.503, 5.709], [9.298, 4.051, 11.324], [2.027, 4.667, 6.779], [2.756, 6.825, 10.319], [9.251, 10.218, 12.262], [5.13, 2.018, 9.942], [0.05, 9.358, 9.079], [5.382, 3.63, 9.74], [5.324, 9.484, 14.451], [4.658, 7.844, 12.49], [2.492, 7.523, 13.928], [6.69, 4.342, 6.99], [7.545, 0.778, 5.365], [4.416, 7.71, 6.094], [2.776, 3.269, 6.369], [7.816, 0.249, 11.571], [5.593, 3.934, 8.132], [2.401, 5.958, 5.811], [9.656, 5.201, 7.641], [9.346, 6.672, 7.03], [7.817, 1.87, 11.871], [8.824, 0.057, 6.094], [2.927, 4.21, 11.542], [1.349, 7.481, 10.934], [0.729, 8.025, 9.592], [1.202, 10.078, 6.186], [2.55, 5.073, 8.267], [4.798, 6.534, 8.411], [0.368, 6.299, 11.511], [4.069, 4.318, 10.366], [6.364, 1.635, 6.122], [6.675, 4.008, 10.658], [6.475, 1.238, 7.704], [8.042, 3.136, 10.856], [3.366, 1.736, 6.476], [7.773, 1.135, 8.688], [0.888, 9.844, 7.777], [3.774, 6.744, 13.359], [8.456, 7.984, 7.354], [6.737, 3.186, 5.877], [3.2, 5.426, 12.565], [7.617, 0.108, 9.947], [1.851, 8.677, 5.593], [6.603, 0.695, 17.688], [4.551, 2.16, 23.209], [7.211, 7.158, 16.117], [9.687, 0.308, 18.098], [1.356, 3.078, 19.546], [2.8, 1.011, 23.633], [10.148, 8.677, 15.111], [7.045, 7.623, 13.419], [2.798, 10.077, 22.106], [6.303, 10.075, 22.104], [0.582, 1.662, 18.318], [4.551, 3.412, 21.627], [3.321, 1.134, 14.288], [6.303, 8.703, 23.574], [9.801, 8.702, 23.585], [8.062, 8.664, 21.622], [8.809, 7.096, 18.549], [2.798, 6.264, 23.634], [2.742, 9.837, 19.996], [4.551, 0.688, 21.818], [9.798, 4.822, 22.11], [8.05, 5.94, 21.814], [6.302, 1.01, 23.632], [2.144, 6.641, 16.462], [7.716, 8.451, 19.568], [4.55, 7.41, 23.206], [4.534, 3.48, 19.458], [1.042, 8.664, 21.622], [8.053, 3.414, 21.625], [9.855, 9.679, 19.911], [5.539, 1.4, 16.093], [6.3, 4.522, 20.042], [1.05, 0.691, 21.817], [2.797, 4.823, 22.112], [4.549, 5.937, 21.819], [1.207, 8.572, 19.436], [8.318, 1.378, 19.086], [6.302, 3.452, 23.58], [3.068, 2.162, 19.426], [8.053, 0.691, 21.814], [1.165, 4.312, 17.928], [9.917, 6.152, 16.316], [1.049, 3.413, 21.63], [2.796, 8.703, 23.574], [6.3, 6.262, 23.633], [8.053, 2.158, 23.208], [6.3, 4.824, 22.109], [7.847, 3.279, 19.499], [4.552, 8.662, 21.622], [3.152, 7.647, 18.859], [2.782, 4.677, 20.007], [8.994, 7.902, 16.556], [5.021, 9.928, 17.613], [9.797, 4.207, 19.956], [0.843, 6.635, 19.124], [8.052, 7.41, 23.205], [7.311, 4.658, 14.58], [9.796, 3.45, 23.584], [1.61, 8.251, 15.523], [2.625, 5.845, 18.157], [1.047, 7.411, 23.207], [0.364, 9.068, 17.611], [9.797, 6.258, 23.635], [9.801, 10.072, 22.108], [9.8, 1.007, 23.635], [1.048, 5.939, 21.819], [4.562, 9.011, 19.343], [6.028, 2.319, 18.734], [2.8, 9.707, 16.03], [9.899, 5.4, 18.211], [2.8, 3.453, 23.585], [1.05, 2.157, 23.212], [0.997, 2.154, 16.265], [8.185, 2.976, 15.543], [4.792, 6.153, 14.5], [5.433, 3.711, 15.9], [0.24, 4.653, 14.962], [6.176, 5.857, 17.717], [4.237, 4.622, 17.802], [6.016, 7.544, 19.307], [6.352, 10.032, 19.941], [8.265, 4.252, 17.843], [6.635, 6.274, 14.625], [9.25, 0.27, 14.607], [8.466, 1.05, 16.521], [4.307, 0.098, 15.472], [7.983, 9.436, 17.776]]}, "structure_after_r2SCAN": {"cell_angstrom": [10.5, 10.5, 29.0], "elements": "O Si Si O O Si Si O O Si O O Si O O O O O Si O O O O O O O O O Si O O Si O O O Si Si O O O Si O O O Si O O Si O O Si Si Si O Si O O O O Si O O Si Si Si O Si Si O O O O Hf Hf O Hf Hf O O O Hf Hf O O O O O O O O O O Hf O O O Hf Hf Hf O O O O O O Hf O Hf O O O O O O O O O Hf Hf Hf O O O Hf O O O Hf O O Hf Hf Hf O O Hf O O Hf O O Hf O Hf Ag Ag O Ag Ag Ag O O O O Ti Ag O Ti O", "tags": "100010111110100100110000101010101110111100001000010111000110101000100110121112112212122212122221121221112221121211222221211111121211212222111122111111111111111", "positions_angstrom": [[0.161, 0.016, 10.193], [2.773, 7.508, 6.246], [5.548, 6.995, 7.05], [3.584, 1.217, 7.991], [6.679, 9.746, 12.162], [3.217, 6.475, 8.757], [0.044, 4.871, 10.698], [3.108, 2.606, 12.128], [3.562, 10.217, 10.294], [6.023, 8.472, 12.973], [8.286, 2.496, 9.374], [2.497, 7.604, 7.846], [2.412, 1.675, 13.28], [8.548, 8.969, 6.088], [0.393, 4.509, 6.825], [1.143, 8.712, 11.95], [6.854, 7.806, 7.562], [10.115, 5.268, 9.188], [4.076, 0.877, 9.467], [1.65, 2.625, 14.334], [9.142, 8.653, 8.659], [6.147, 5.694, 6.289], [2.276, 0.732, 5.859], [8.913, 0.657, 7.626], [1.43, 4.034, 10.814], [10.33, 0.14, 5.481], [1.23, 0.741, 12.59], [8.212, 4.478, 7.532], [0.404, 10.148, 11.768], [4.796, 1.503, 5.709], [9.295, 4.007, 11.32], [2.027, 4.667, 6.779], [2.754, 6.804, 10.315], [9.284, 10.157, 12.224], [5.169, 1.961, 9.924], [0.05, 9.358, 9.079], [5.392, 3.577, 9.725], [5.47, 9.116, 14.369], [4.775, 7.629, 12.308], [2.643, 7.408, 13.805], [6.69, 4.342, 6.99], [7.545, 0.778, 5.365], [4.416, 7.71, 6.094], [2.776, 3.269, 6.369], [7.834, 0.175, 11.544], [5.593, 3.934, 8.132], [2.401, 5.958, 5.811], [9.656, 5.201, 7.641], [9.346, 6.672, 7.03], [7.813, 1.794, 11.86], [8.824, 0.057, 6.094], [2.928, 4.073, 11.465], [1.344, 7.442, 10.924], [0.714, 8.013, 9.594], [1.202, 10.078, 6.186], [2.55, 5.073, 8.267], [4.798, 6.534, 8.411], [0.384, 6.246, 11.5], [4.047, 4.246, 10.283], [6.364, 1.635, 6.122], [6.661, 3.957, 10.676], [6.475, 1.238, 7.704], [8.032, 3.09, 10.877], [3.366, 1.736, 6.476], [7.773, 1.135, 8.688], [0.888, 9.844, 7.777], [3.884, 6.575, 13.227], [8.456, 7.984, 7.354], [6.737, 3.186, 5.877], [3.216, 5.264, 12.502], [7.63, 0.082, 9.92], [1.851, 8.677, 5.593], [6.715, 0.289, 17.57], [4.67, 1.724, 23.051], [7.344, 6.817, 15.921], [9.794, -0.084, 17.962], [1.484, 2.698, 19.389], [2.919, 0.576, 23.475], [10.259, 8.302, 14.954], [7.174, 7.343, 13.205], [2.917, 9.642, 21.948], [6.422, 9.64, 21.946], [0.668, 1.276, 18.205], [4.67, 2.977, 21.469], [3.574, 0.813, 14.008], [6.422, 8.268, 23.416], [9.92, 8.267, 23.427], [8.181, 8.229, 21.465], [8.935, 6.696, 18.406], [2.918, 5.829, 23.476], [2.865, 9.419, 19.84], [4.67, 0.253, 21.66], [9.917, 4.387, 21.952], [8.169, 5.505, 21.656], [6.421, 0.576, 23.474], [2.248, 6.326, 16.278], [7.83, 8.038, 19.414], [4.669, 6.975, 23.048], [4.655, 3.107, 19.29], [1.162, 8.229, 21.465], [8.172, 2.979, 21.468], [9.982, 9.266, 19.754], [5.654, 1.04, 15.984], [6.422, 4.12, 19.883], [1.169, 0.256, 21.659], [2.916, 4.388, 21.954], [4.668, 5.502, 21.662], [1.328, 8.161, 19.29], [8.42, 0.962, 18.959], [6.421, 3.017, 23.422], [3.186, 1.788, 19.223], [8.172, 0.256, 21.656], [1.278, 3.925, 17.756], [10.023, 5.766, 16.177], [1.168, 2.978, 21.472], [2.915, 8.268, 23.416], [6.42, 5.827, 23.475], [8.172, 1.723, 23.05], [6.42, 4.389, 21.951], [7.958, 2.869, 19.343], [4.671, 8.228, 21.465], [3.266, 7.245, 18.682], [2.9, 4.289, 19.837], [9.124, 7.52, 16.409], [5.152, 9.511, 17.457], [9.909, 3.812, 19.801], [0.971, 6.234, 18.952], [8.171, 6.975, 23.047], [7.4, 4.333, 14.354], [9.915, 3.015, 23.426], [1.723, 8.007, 15.439], [2.733, 5.459, 17.952], [1.166, 6.976, 23.049], [0.505, 8.677, 17.44], [9.916, 5.823, 23.477], [9.92, 9.637, 21.95], [9.919, 0.572, 23.477], [1.167, 5.504, 21.661], [4.68, 8.591, 19.177], [6.139, 1.924, 18.591], [2.866, 9.531, 15.907], [10.001, 5.0, 18.063], [2.919, 3.018, 23.427], [1.169, 1.722, 23.054], [1.18, 1.723, 16.17], [8.442, 2.711, 15.4], [4.92, 5.95, 14.327], [5.672, 3.306, 15.683], [0.516, 4.334, 14.93], [6.275, 5.494, 17.444], [4.371, 4.259, 17.635], [6.139, 7.13, 19.141], [6.468, 9.617, 19.783], [8.379, 3.837, 17.677], [6.764, 5.975, 14.409], [9.274, -0.104, 14.548], [8.563, 0.705, 16.419], [4.433, -0.213, 15.309], [8.111, 9.036, 17.625]]}, "run_times": ["melt and quench of 2 cells with the learned potential PET-MAD, 64 runs (159 atoms): 2,038 to 5,096 s each on 4 vCPUs (AMD EPYC, Intel Xeon).", "r²SCAN relaxation, 122 runs (159 atoms): 91 to 1,051 s each on 16 vCPUs (AMD EPYC, Intel Xeon).", "HSE06 single point, 4 runs (159 atoms): 439 to 852 s each on 16 vCPUs (AMD EPYC, Intel Xeon)."]}